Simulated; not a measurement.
{"material": "amorphous Hf₅₄Si₂₄Ti₁₁Zr₁₁ oxide", "nominal_atomic_percent": {"Hf": 18.0, "O": 66.67, "Si": 8.0, "Ti": 3.67, "Zr": 3.67}, "how_its_cells_were_made": "The learned potential PET-MAD-S 1.6 cooled 6 melts of about 100 atoms (starting temperature 4200 to 4500 K) at 92 to 98 K/ps, with its pressure corrected to DFT's, to 45% of their starting temperature, and then to 300 K in a few ps. VASP, in r²SCAN+rVV10 without spin, then relaxed each glass's atoms and volume at 0 K. Springs kept the hot anions from pairing. So fast a quench leaves more disorder than a real glass has, and the composition may really crystallise or unmix.", "cell": "Number 3 of 6. One cell's values scatter about the glass's.", "atoms_in_the_cell": {"Hf": 18, "O": 66, "Si": 8, "Ti": 4, "Zr": 3}, "structure": {"method": "A learned potential's quench, last relaxed in r²SCAN+rVV10 by our DFT code.", "cubic_cell_side_angstrom": 10.618, "positions_angstrom": {"Hf": [[6.51, 9.2, 1.96], [0.9, 10.04, 8.87], [6.18, 8.99, 9.36], [1.63, 8.27, 4.21], [2.97, 8.86, 0.65], [3.97, 0.46, 6.64], [10.54, 7.91, 6.92], [4.34, 5.85, 10.08], [3.65, 8.06, 7.61], [5.02, 8.66, 4.65], [0.09, 5.63, 9.78], [0.42, 0.69, 5.13], [1.28, 2.53, 7.78], [9.37, 2.61, 9.88], [8.31, 2.02, 5.94], [4.03, 1.09, 10.32], [0.68, 0.37, 1.76], [7.93, 6.08, 0.81]], "O": [[3.35, 7.73, 9.67], [5.33, 4.78, 5.61], [9.06, 0.45, 5.16], [7.3, 6.17, 4.25], [4.42, 2.8, 3.8], [3.48, 7.28, 3.93], [8.27, 7.64, 2.25], [5.68, 7.5, 2.86], [7.08, 9.05, 4.13], [6.11, 5.69, 0.41], [2.24, 3.17, 2.48], [6.62, 2.84, 5.02], [6.74, 0.96, 6.78], [7.35, 5.6, 7.53], [3.7, 6.94, 1.3], [9.86, 9.13, 8.23], [3.41, 6.19, 6.94], [8.43, 2.6, 3.56], [0.87, 9.39, 0.16], [8.86, 4.68, 10.18], [8.54, 4.88, 2.45], [8.47, 2.28, 1.04], [0.36, 3.66, 9.24], [10.39, 2.19, 6.44], [4.75, 5.04, 2.9], [5.4, 7.55, 6.19], [0.43, 9.29, 5.57], [2.68, 0.32, 1.31], [5.42, 7.2, 8.66], [1.54, 8.22, 2.13], [9.65, 9.86, 1.85], [0.4, 4.73, 1.09], [4.88, 9.75, 7.84], [2.9, 10.26, 9.52], [1.26, 6.7, 5.62], [4.73, 0.2, 4.84], [4.86, 4.72, 8.51], [0.03, 1.49, 3.25], [4.48, 9.64, 2.66], [1.63, 8.28, 7.92], [2.66, 2.35, 9.51], [1.61, 4.31, 7.0], [3.22, 9.09, 5.8], [4.5, 1.9, 1.59], [0.38, 2.14, 0.8], [9.8, 7.08, 0.23], [4.28, 2.43, 6.46], [2.15, 5.38, 9.95], [5.5, 1.6, 9.1], [10.61, 1.21, 8.97], [5.09, 9.79, 0.23], [6.42, 3.32, 2.31], [0.4, 4.02, 4.08], [1.95, 0.64, 7.13], [1.78, 10.33, 3.64], [10.26, 7.77, 3.62], [6.92, 0.55, 2.27], [4.03, 4.1, 0.74], [7.44, 10.49, 9.12], [8.67, 4.37, 5.66], [9.97, 5.94, 7.78], [8.9, 7.09, 5.9], [2.78, 4.66, 4.76], [8.08, 2.34, 8.34], [7.11, 8.15, 0.26], [2.14, 2.01, 4.79]], "Si": [[4.36, 6.57, 2.72], [7.48, 2.03, 2.3], [6.89, 1.19, 8.36], [8.71, 5.64, 6.71], [2.24, 5.46, 6.08], [4.75, 3.51, 2.18], [1.92, 3.46, 4.07], [5.05, 3.22, 5.3]], "Ti": [[5.53, 5.75, 7.21], [7.49, 4.43, 4.03], [10.24, 8.19, 1.71], [8.33, 7.7, 4.11]], "Zr": [[2.02, 3.64, 0.4], [10.13, 3.4, 2.43], [3.61, 0.84, 3.21]]}}, "density": {"method": "The volume that VASP's r²SCAN+rVV10 gave after the learned potential's quench.", "known_error": "It was 4% from the measured density (root mean square) in 45 oxide glasses and dense films.", "g_per_cm3": 6.88}, "thermal_conductivity": {"method": "Calculated by the harmonic theory of Allen and Feldman, in r²SCAN+rVV10 without spin, by our plane-wave PAW DFT code. That relaxed the cell's atoms again at its volume, to 0.003 eV/Å, and found its force constants by perturbation theory, at 500 eV and Γ. They were interpolated to 4×4×4 wavevectors, with the long-ranged forces of the Born charges. A mode's diffusivity sums its couplings to the others by the heat flux, and we gave that sum's delta function a Gaussian's standard deviation of 1.3 meV, which is four spacings of the lower half of the modes. The modes have Bose–Einstein statistics, and the structure is frozen at every temperature. Anharmonicity, the long free paths of sound waves, any electrons' heat and a film's interfaces are left out.", "known_error": "It usually reads low, and it failed its check on films. For about 55 bulk oxide glasses at room temperature, it gave a median 0.8 of the measured value, and 0.65 to 1.1 for eight in ten. About a quarter of those were measured as diffusivities, which we multiplied by our own heat capacities. For 19 oxide and nitride films the median was 0.8 too, but that range was 0.5 to 1.6, and it predicted the changes between one laboratory's films no better than assuming none. In–Zn and In–Ga–Zn oxides read 0.45 to 0.75, and no oxide of Hf or Zr could be checked. Other temperatures are nearly unchecked, and the cold values can be much lower still, as Si₃N₄'s was at 100 K.", "at_300_k_w_per_m_k": 0.75, "along_x_y_and_z_at_300_k_w_per_m_k": [0.777, 0.716, 0.757], "by_temperature_w_per_m_k": {"100 K": 0.347, "150 K": 0.492, "200 K": 0.605, "250 K": 0.688, "300 K": 0.75, "400 K": 0.83, "500 K": 0.875, "600 K": 0.904}}, "dielectric_response": {"method": "Perturbation theory in r²SCAN+rVV10 by our DFT code, on a shifted 2×2×2 mesh, with the ions' part from the harmonic modes at Γ. One soft mode can dominate that part in a cell.", "known_error": "These weren't themselves checked against measurements. In 356 oxide cells both constants were a median 2% above those of a method in VASP, whose static constant erred by about 25% against measured oxides. That one was 1.6 to 1.8 times too high for five of nine films with much La or Zr, and only 0.4 to 0.6 of the four highest measured constants, those of Nb₂O₅, SrTa₂O₆, LaLuO₃ and a bismuth borate.", "electronic_dielectric_constant": 4.04, "static_dielectric_constant": 15.3, "mean_born_charges_e": {"Hf": 4.87, "O": -2.27, "Si": 3.75, "Ti": 4.6, "Zr": 4.68}}, "run_times": ["r²SCAN+rVV10 relaxation, perturbation theory with a field and Allen–Feldman sums in our DFT code (99 atoms): 673 s on 16 vCPUs (AMD EPYC)."]}